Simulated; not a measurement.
{"formula": "Sc3Zr2Al", "space_group": "Cmmm", "property": "Bader charges", "method": {"name": "r²SCAN, with Bader's analysis of the density", "program": "our DFT code", "known_error": "In our tests on over 100 crystals, our DFT code's and VASP's mean charges of an element differed by 0.01 e in the median, and by about 0.3 e at most, in perchlorates, where our DFT code's match a calculation with all the electrons."}, "notes": ["Sites are numbered by element in the order of the structure's list, and are given only where an element's atoms differ by 0.05 e or more.", "A Bader charge is not an oxidation state: in a salt it's usually smaller, and in an alloy it also counts how the atoms share the space.", "Our own script averages the atoms' charges, and gives any maximum of the density on a bond between two like atoms of a non-metal or metalloid to those atoms.", "Electrons between the atoms, as in an electride, count as an atom's unless the density has a maximum there."], "caution": "The crystal's structure or ground state is in some doubt; see the notes after the results.", "values": {"mean_charges_e": {"Sc": 1.0, "Zr": -0.57, "Al": -1.86}, "charges_of_unlike_sites_e": {"Sc1": 0.79, "Sc2": 1.1}, "mean_basin_volumes_Å3": {"Sc": 15.1, "Zr": 28.3, "Al": 32.3}}, "structure": {"cell": {"a": 4.392, "b": 13.407, "c": 4.558}, "sites": [["Sc", "2a", 0, 0, 0], ["Sc", "4i", 0, 0.3314, 0], ["Zr", "4j", 0, 0.1641, 0.5], ["Al", "2c", 0.5, 0, 0.5]], "relaxed_in": "r²SCAN", "starting_structure": "a calculated one from the Alexandria database"}, "ground_state": {"method": "r²SCAN", "program": "our DFT code", "energy_above_hull_meV_per_atom": 53, "magnetic_order": "ferromagnetic"}, "notes_on_the_results": {"notes": ["The remaining notes are on the crystal's structure and ground state.", "DFT often gives a metal weak moments that the real one lacks, so this one's may not be real."]}, "run_times": {"this_property": ["Our DFT code, r²SCAN single point with Bader charges (6 atoms, 672 k-points, spin-polarised): 80 s on 4 vCPUs (AMD EPYC)."]}}